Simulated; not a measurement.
{"fragment": "IrCp(CO)2", "formula": "IrC7H5O2", "covered_by": "(Cp)*, 2 in the cell, or 1.2 a nm²", "abbreviations": {"Cp": "cyclopentadienyl, C5H5"}, "face": "Ir(111)", "about": "Part of a network of reactions for the thermal atomic layer deposition of Ir on itself. The slab was cut from the crystal at rev-vdW-DF2's lattice (a = 3.859 Å), and is 11.1 Å thick, with its lowest 67% of atoms held. In rev-vdW-DF2's tests of this slab with Cl, CO and an adatom, a finer k-mesh than the energies' moved an energy of adsorption by up to 0.02 eV (1.0%), a wider cell (where the site was the same) by 0.05 eV (2.3%), and more held layers by 0.06 eV (2.9%), where the percentages are of those energies' mean size.", "method": "Plane-wave PAW DFT in our DFT code. rev-vdW-DF2 made the structures and vibrations, from starts that learned potentials proposed, and r²SCAN+rVV10, optB88-vdW and RPBE are single points on those structures. optB88-vdW is close kin to rev-vdW-DF2, so their agreement shows little. RPBE has no dispersion, so it binds large fragments too weakly, to the slab and to each other. A star marks what is adsorbed. Energies are electronic, with no zero-point energy unless they say so. PET-MAD ran with D3 dispersion. The slab is Ir150, with its lowest 100 atoms held, in a cell of 1.61 nm² by 27.5 Å, with a dipole correction. Its k-mesh is 2×2 shifted for structures and 3×3 shifted for energies, which are extrapolated from a Gaussian smearing of 0.2 eV. Each energy had a search for lower electronic states. rev-vdW-DF2's also tested for a magnet, and the other methods have spin only where it found one. In a bond or a structure the slab's atoms are marked (s) and the layer's (l), and z is from the slab's highest atom under the layer alone. Atoms count as bonded within 1.22 times the sum of their covalent radii plus 0.1 Å, and hollows of different stacking aren't told apart. Wavenumbers are with the slab held still, so by the reduced mass the stretch of a bond to one of its atoms is too low, by up to about half where that atom is much the lighter. The layer is held still too, so the stretch of a heavy atom's bond to one of its light atoms can be several times too low. The layer's copies are spectators, and whatever the equation names is added to them. Every structure has that same count, which stay whole on the slab but are arranged anew, and its energy is taken against the layer alone, as its own search arranged it, which needn't be the lowest way. What is added can squeeze the spectators into the rest of a small cell, which can cost more than on a wide face at this coverage. Only a metal atom that is added, bare or in a complex, may bond to spectators, and not if one of its ligands is their like. Any other bond to one counts as another species, and so as another step. Whether such a layer would form, or last at a process's temperature, isn't tested here.", "the_layer_alone_in_rev-vdW-DF2": {"copies_by_their_bonds": {"C to 1 Ir (×5)": 2}}, "known_errors": ["Against 9 binding energies of H, O and small molecules on Ru, Rh and Ir, derived from measurements, the mean absolute error was 0.33 eV (29% of the mean size) in rev-vdW-DF2, 0.49 (43%) in r²SCAN+rVV10, 0.33 (29%) in optB88-vdW and 0.29 (25%) in RPBE. In rev-vdW-DF2, all of them were too strong. RPBE's error is mostly that of NH₃ and two alkanes, which it binds too weakly or not at all. In rev-vdW-DF2, 7 differences between them of over 0.2 eV (0.61 on average) were 25% off, and 100% had the right sign. So rev-vdW-DF2 missed our pass mark (0.2 eV and 25%, with differences under 50% off and 85% right in sign). Trends between faces are barely tested. No measured case had a halogen, a precursor or a large ligand, or was on Mo or a compound.", "In all 26 whole reactions that were checked against tabulated enthalpies (of metal halides, carbonyls and RuO₄), all four methods put the way from the gaseous precursor to the film too far uphill, by a mean 1.6 to 1.9 eV a molecule (47% to 57% of the mean size). Their spread doesn't show this error, and how it's shared among the steps is unknown.", "That check is of clean faces. Among spectators only two values were checked, water's binding among O on Ru and CO's barrier to burning among O on Rh (with 0.44 of a layer, against the measured 0.5), and the mean absolute error was 0.18 eV (20% of the mean size) in rev-vdW-DF2, 0.33 (37%) in r²SCAN+rVV10, 0.18 (21%) in optB88-vdW and 0.27 (30%) in RPBE. These are too few for a pass.", "A lower arrangement may exist. A fragment that is no step's reactant has seldom had such a start.", "Of 161 random states and tops on covered faces, a search twice as long from another seed found one lower by over 0.1 eV for 29 (18%), by 1.12 eV at most, and only a higher one for 25. It found one for 1 of the 2 that had none.", "In 14 random cases with no spin in the narrower cells, VASP's r²SCAN+rVV10 gave the saddles' heights over their two ends within 0.008 eV of this program's on average (1.0% of their mean size), and 0.04 eV at worst."], "search": "The learned potential PET-MAD relaxed 56 starts, and then 32 changes to the lowest. The starts brought the free molecule down onto the layer or into a hole in it, or took its poses from the clean face, so a lower form may lie behind a barrier. Another learned potential relaxed the lowest again. DFT relaxed 4 of the proposed structures.", "reaction": "IrCp(CO)2(g) → IrCp(CO)2*", "its_energy_eV": {"covered": {"rev-vdW-DF2": -3.34, "r²SCAN+rVV10": -3.83, "optB88-vdW": -3.29, "RPBE": -1.08, "range": "2.75 eV, 95% of their mean size (0.54 eV without RPBE)", "signs": "agree"}, "clean": {"rev-vdW-DF2": -3.55, "r²SCAN+rVV10": -4.08, "optB88-vdW": -3.45, "RPBE": -1.36}}, "rise_from_the_clean_face_eV": {"rev-vdW-DF2": 0.22, "r²SCAN+rVV10": 0.25, "optB88-vdW": 0.16, "RPBE": 0.28, "range": "0.12 eV, 53% of their mean size (0.09 eV without RPBE)", "signs": "agree"}, "entrance": "PET-MAD pressed the molecule through the layer onto the slab and lifted it off in several ways, and DFT relaxed only the highest point of the lowest one or two, with the height of its centre held and springs that keep its bonds from stretching far, which can raise it. A point whose layer then moved by over 0.8 Å is passed over, so the easiest way in may be lower. It lay 4.0 Å from the slab, and at -0.31 eV against the free molecule in rev-vdW-DF2. So no clear barrier over the gas was seen, but the potential may hide one further in.", "in_rev-vdW-DF2": {"bonded": "Ir to 3 Ir; C to 1 Ir (×5)", "bonded_on_the_clean_face": "Ir to 3 Ir; C to 1 Ir (×5)", "bonds_to_the_slab_Å": {"Ir1–Ir(s)": [2.58, 2.59, 2.83], "C2–Ir(s)": [2.15], "C4–Ir(s)": [2.18], "C6–Ir(s)": [2.21], "C10–Ir(s)": [2.15], "C14–Ir(s)": [1.97]}, "own_bonds_Å": {"C2–C4": 1.49, "C4–C6": 1.44, "Ir1–C8": 2.14, "C6–C8": 1.51, "C2–C10": 1.52, "C8–C10": 1.52, "Ir1–C12": 1.86, "C12–O13": 1.16, "Ir1–C14": 2.1, "C14–O15": 1.19}, "bader_charge_e": -0.42, "bader_charges_e": {"Ir1": 0.4, "C2": -0.09, "C4": -0.09, "C6": -0.07, "C8": -0.1, "C10": -0.09, "C12": 0.91, "O13": -1.13, "C14": 0.8, "O15": -1.1}, "work_function_eV": {"the_layer_alone": 4.5, "with_it": 4.51}, "wavenumbers_cm-1": "46 57 60 76 91 147 167 212 237 252 333 388 422 435 436 442 461 509 520 595 623 722 740 833 861 883 903 920 945 957 985 1025 1039 1159 1202 1206 1287 1306 1772 1942 2872 2955 3002 3041 3076", "to_the_nearest_spectators_Å": ["H3–H(l) 2.28", "H11–H(l) 2.52"], "structure_Å": "Ir1 0.00 0.00 1.94; C2 4.25 0.95 1.91; H3 4.92 1.51 2.58; C4 4.29 -0.54 2.01; H5 5.20 -1.06 2.32; C6 2.96 -1.07 2.18; H7 2.79 -2.07 2.57; C8 2.04 0.07 2.56; H9 1.99 0.12 3.66; C10 2.77 1.28 1.97; H11 2.52 2.24 2.44; C12 -0.54 1.19 3.27; O13 -0.86 2.04 3.99; C14 -1.66 -1.29 2.03; O15 -2.09 -1.86 2.98; Ir(s) -1.86 -1.08 0.09; Ir(s) 0.88 -1.14 -0.21; Ir(s) -0.52 1.34 -0.20; Ir(s) 4.92 1.27 -0.11; Ir(s) 3.57 -1.14 0.05; Ir(s) 2.23 1.32 -0.11; H(l) 7.03 2.34 2.38; H(l) 2.20 4.74 2.49"}, "doubts": ["Some of these results are doubtful; see the notes after them."], "notes_on_the_results": {"doubts": ["IrCp(CO)2* has a ring that lies on the surface, and holds its Ir by only one carbon, so it's well on the way to splitting.", "IrCp(CO)2* on the clean face has a ring that lies on the slab, and holds its Ir by only one carbon, so it's well on the way to splitting."]}, "run_times": ["a search for a fragment's layers with the learned potential PET-MAD (230 atoms): 4,885 s on 16 vCPUs (AMD EPYC).", "anneals by molecular dynamics, and relaxations with a learned potential, and not DFT (170 atoms): 148 s on one shared H100.", "relaxations with a learned potential, and not DFT, 2 runs (170 to 185 atoms): 1 to 2 s each on one shared H100.", "rev-vdW-DF2 relaxation of a slab in our DFT code, 8 runs (170 to 185 atoms): 290 to 802 s each on 16 vCPUs (AMD EPYC, Intel Xeon).", "a run of our DFT code that needed more memory, 5 runs (170 to 185 atoms): 311 to 1,014 s each on 16 vCPUs (AMD EPYC, Intel Xeon).", "rev-vdW-DF2 single point on a slab in our DFT code, with a search for lower electronic states, 5 runs (170 to 185 atoms): 761 to 3,018 s each on 32 vCPUs (AMD EPYC, Intel Xeon).", "a search for a fragment's poses with the learned potential PET-MAD (165 atoms): 2,507 s on 16 vCPUs (AMD EPYC).", "a search for a fragment's poses among spectators with the learned potential PET-MAD (185 atoms): 3,003 s on 16 vCPUs (Intel Xeon).", "r²SCAN+rVV10 single point on a slab in our DFT code, with a search for lower electronic states, 4 runs (170 to 185 atoms): 899 to 1,387 s each on 16 vCPUs (AMD EPYC, Intel Xeon).", "optB88-vdW single point on a slab in our DFT code, with a search for lower electronic states, 4 runs (170 to 185 atoms): 322 to 961 s each on 16 vCPUs (Intel Xeon).", "RPBE single point on a slab in our DFT code, with a search for lower electronic states, 4 runs (170 to 185 atoms): 190 to 600 s each on 16 vCPUs (AMD EPYC, Intel Xeon).", "rev-vdW-DF2 single point on a slab in our DFT code, with a search for lower electronic states, 2 runs (170 atoms): 138 to 153 s each on 16 vCPUs (AMD EPYC).", "rev-vdW-DF2 force constants of an adsorbate by finite differences in our DFT code, 3 runs (185 atoms): 1,584 to 2,736 s each on 16 vCPUs (AMD EPYC, Intel Xeon).", "rev-vdW-DF2 relaxation with a molecule's height held in our DFT code, with the learned potential PET-MAD choosing the steps, 2 runs (185 atoms): 740 to 1,679 s each on 16 vCPUs (AMD EPYC)."]}